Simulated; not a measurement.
{"subject": "a clean grain boundary", "material": "Mo (bcc)", "boundary": "Σ11 (7 7 10)/(1 1 14)[1-10] asymmetric tilt boundary", "method": "Plane-wave PAW DFT in our DFT code, at 0 K, without vibrations or spin–orbit coupling. The cell is a periodic bicrystal of 115 atoms, with two equivalent boundaries about 13 Å apart. r²SCAN relaxed its atoms (to 0.01 eV/Å, from a shaken start in place of the program's test for saddles) and its third vector, with the other two held at r²SCAN's bulk lattice. The boundary's energy is the bicrystal's excess over the perfect crystal, on the same k-points in the plane. The work of separation is the energy to part one boundary into two faces in the same repeat, so it has no plastic work and no larger reconstruction. The faces are as the cut leaves them, and may keep part of the boundary. r²SCAN relaxed the faces on a coarser mesh, and their energy is on the bicrystal's. The values in PBEsol and RPBE are single points on r²SCAN's structures, scaled evenly to each method's own bulk volume. The bicrystal's mesh has 56 k-points, a Gaussian smearing of 0.15 eV is extrapolated to none, and the smooth cutoff's middle is 450 eV in r²SCAN, 450 eV in PBEsol and 450 eV in RPBE. The search for lower electronic states was on for these energies.", "search": "Potentials only proposed the structures. 1,710 trials, many with annealing, varied the grains' slide and the boundary's number of atoms, in repeats of up to 2 coincidence cells. Most ran on the learned potential NEP89, and the learned potential PET-MAD ranked the best. The first two searches, which were independent, ended on the same energy. r²SCAN relaxed 4 candidates, and this is the lowest that ended soundly, or the simplest within 0.003 J/m² plus 0.7% of it. The cut is the weakest that the potential found among 101 flat and wavy ones, with the two weakest compared in r²SCAN.", "lab_check": "This sort missed its lab check, of clean boundaries in metals. The median of three of our higher-energy boundaries stood for a polycrystal. The energies were measured hot, and ours are at 0 K. Works of separation are unchecked.", "our_tests": "These are of samples from all our crystals. Of 62 boundaries searched again, about three times as long and from other seeds, 4 fell by 3 to 5% in energy and no other by over 1%. In 30, grains 1.7 times as thick changed the energy by 1.3% on average (at most 6.5%), and the excess volume by 0.03 Å (10% of its mean). Relaxing 13 again, with no symmetry and the program's own tolerances and test for saddles, left 12 within 0.5%, while one grain of the other transformed. On six, VASP's r²SCAN was within 3% of our DFT code's in the work of separation, and in the energy within 4%, or 0.003 J/m² for a twin of 0.02.", "geometry": {"disorientation_deg": 50.5, "lower_grain's_directions": {"x": "[1-10]", "y": "[55-7]"}, "r²SCAN_lattice_constants_A": [3.151, 3.151, 3.151], "in_series": ["the misorientation of the (113) twin, on other planes through [1-10], at 19.5° (the plane's inclination to (113))"]}, "boundary_energy_J_m2": {"r²SCAN": 2.154, "PBEsol": 2.101, "RPBE": 1.923}, "work_of_separation_J_m2": {"r²SCAN": 4.53, "PBEsol": 4.84, "RPBE": 3.9}, "agreement": "The methods agree on the sign of the boundary's energy, and span 11% of r²SCAN's value. The methods agree on the sign of the work of separation, and span 21% of r²SCAN's value.", "r²SCAN_form": {"about": "A bond joins atoms within 3.8 Å. An atom is disturbed if its nearest shells, of twelve or more atoms, lie, as a root mean square, over a tenth of the shortest bond from their places in either grain. A hole's radius is the distance from its middle to the nearest nucleus. Counts are for one boundary.", "excess_volume_A3_per_A2": 0.26, "repeat_in_coincidence_cells": 1, "repeat's_area_A2": 69.8, "the_boundary's_plane_is": "no mirror or glide plane", "disturbed_atoms_per_nm2": 30.1, "net_bonds_missing_per_nm2": 10.0, "bonds_cut_in_separation_per_nm2": 55.8, "shortest_distances_A": {"bicrystal": {"Mo–Mo": 2.43}, "bulk": {"Mo–Mo": 2.73}}, "roomiest_hole's_radius_A": {"bicrystal": 2.22, "bulk": 1.76}}, "r²SCAN_sites": {"about": "The 12 most disturbed of the boundary's unlike sites, and then the bulk's.", "columns": ["element", "height_over_the_boundary_A", "in_each_repeat", "bonds", "shortest_bond_A", "mean_bond_A", "voronoi_volume_A3", "bader_charge_e"], "rows": [["Mo", 1.4, 1, 11, 2.47, 2.83, 16.2, -0.1], ["Mo", 0.95, 1, 13, 2.43, 2.94, 15.5, -0.1], ["Mo", -0.82, 1, 12, 2.47, 2.81, 15.1, -0.11], ["Mo", -0.35, 1, 12, 2.56, 2.84, 15.8, -0.11], ["Mo", -1.15, 1, 12, 2.43, 2.89, 16.0, -0.15], ["Mo", 0.03, 1, 14, 2.69, 2.96, 16.5, -0.02], ["Mo", -0.82, 1, 11, 2.47, 2.84, 16.4, -0.14], ["Mo", 0.89, 1, 16, 2.69, 3.16, 20.0, 0.21], ["Mo", 1.14, 1, 13, 2.64, 2.94, 16.8, 0.05], ["Mo", 0.63, 1, 14, 2.58, 2.96, 16.1, 0.05], ["Mo", 0.53, 1, 16, 2.77, 3.12, 19.1, 0.19], ["Mo", -1.48, 1, 13, 2.58, 2.9, 15.5, -0.13], ["Mo", "bulk", null, 14, 2.73, 2.91, 15.6, 0.0]]}, "r²SCAN_other_forms": [{"repeat_in_coincidence_cells": 1, "boundary_energy_J_m2": 2.167, "excess_volume_A3_per_A2": 0.25}, {"repeat_in_coincidence_cells": 2, "boundary_energy_J_m2": 2.194, "excess_volume_A3_per_A2": 0.26}], "r²SCAN_structure": {"about": "The relaxed bicrystal, in Cartesian Å. One boundary lies at z = 13.13, and the other at about 0.", "cell": [[4.456, 0.0, 0.0], [0.0, 15.675, 0.0], [-2.228, 3.35, 26.259]], "atoms": ["Mo 3.34 4.67 0.13", "Mo 1.11 13.81 0.51", "Mo 3.34 7.31 0.98", "Mo 1.11 1.08 0.98", "Mo 1.11 3.66 1.31", "Mo 3.34 10.27 1.31", "Mo 3.34 12.83 1.64", "Mo 3.34 15.52 1.89", "Mo 1.11 6.24 2.02", "Mo 1.11 9.03 2.22", "Mo 3.34 2.53 2.41", "Mo 1.11 11.73 2.72", "Mo 3.34 5.15 3.02", "Mo 1.11 14.45 3.15", "Mo 3.34 7.93 3.50", "Mo 1.11 1.42 3.58", "Mo 3.34 10.62 3.88", "Mo 1.11 4.05 4.09", "Mo 3.34 13.34 4.27", "Mo 1.11 6.79 4.57", "Mo 3.34 16.01 4.69", "Mo 1.11 9.52 4.94", "Mo 3.34 2.96 5.18", "Mo 1.11 12.22 5.40", "Mo 3.34 5.66 5.66", "Mo 1.11 14.90 5.84", "Mo 3.34 8.39 6.09", "Mo 1.11 1.87 6.32", "Mo 3.34 11.12 6.52", "Mo 1.11 4.56 6.77", "Mo 3.34 13.81 6.98", "Mo 1.11 7.29 7.20", "Mo 3.34 16.45 7.45", "Mo 1.11 10.02 7.63", "Mo 3.34 3.45 7.90", "Mo 1.11 12.71 8.11", "Mo 3.34 6.15 8.35", "Mo 1.11 15.34 8.61", "Mo 3.34 8.88 8.73", "Mo 1.11 2.33 9.02", "Mo 3.34 11.63 9.20", "Mo 1.11 5.05 9.41", "Mo 3.34 14.26 9.71", "Mo 1.11 7.75 9.80", "Mo 3.34 16.90 10.14", "Mo 1.11 10.52 10.28", "Mo 3.34 3.95 10.58", "Mo 1.11 13.14 10.89", "Mo 3.34 6.65 11.07", "Mo 3.34 9.44 11.28", "Mo 1.11 15.83 11.40", "Mo 1.11 2.84 11.65", "Mo 3.34 12.02 11.98", "Mo 1.11 5.40 11.98", "Mo 3.34 14.59 12.31", "Mo 1.11 8.36 12.31", "Mo 3.34 1.87 12.78", "Mo 1.11 11.00 13.16", "Mo -1.11 4.50 13.66", "Mo -1.11 8.76 13.76", "Mo 1.11 13.55 14.02", "Mo 1.11 6.63 14.07", "Mo 1.11 2.17 14.26", "Mo -1.11 15.68 14.53", "Mo -1.11 11.29 14.76", "Mo 1.11 9.08 15.22", "Mo -1.11 6.77 15.46", "Mo 1.11 4.54 15.50", "Mo -1.11 2.41 15.77", "Mo 1.11 15.83 15.96", "Mo -1.11 13.62 16.05", "Mo 1.11 11.46 16.30", "Mo -1.11 9.23 16.72", "Mo 1.11 6.97 17.01", "Mo -1.11 4.73 17.11", "Mo 1.11 2.55 17.35", "Mo -1.11 16.01 17.54", "Mo 1.11 13.78 17.66", "Mo -1.11 11.60 17.91", "Mo 1.11 9.37 18.25", "Mo -1.11 7.13 18.51", "Mo 1.11 4.91 18.71", "Mo -1.11 2.71 18.90", "Mo 1.11 16.16 19.07", "Mo -1.11 13.95 19.26", "Mo 1.11 11.74 19.45", "Mo -1.11 9.51 19.78", "Mo 1.11 7.28 20.10", "Mo -1.11 5.07 20.29", "Mo 1.11 2.86 20.48", "Mo -1.11 16.32 20.65", "Mo 1.11 14.11 20.84", "Mo -1.11 11.89 21.04", "Mo 1.11 9.66 21.31", "Mo -1.11 7.43 21.64", "Mo 1.11 5.24 21.90", "Mo -1.11 3.02 22.01", "Mo 1.11 16.48 22.21", "Mo -1.11 14.30 22.44", "Mo 1.11 12.06 22.54", "Mo -1.11 9.79 22.84", "Mo 1.11 7.57 23.25", "Mo -1.11 5.40 23.50", "Mo 1.11 3.20 23.59", "Mo -1.11 16.61 23.78", "Mo 1.11 14.48 24.05", "Mo -1.11 12.25 24.09", "Mo 1.11 9.95 24.33", "Mo -1.11 7.73 24.80", "Mo -1.11 3.35 25.02", "Mo 1.11 16.85 25.29", "Mo 1.11 12.39 25.48", "Mo 1.11 5.47 25.53", "Mo -1.11 10.27 25.79", "Mo -1.11 14.53 25.89"]}, "run_times": ["search for the boundary's low forms, on the learned potential NEP89 (in LAMMPS) and the learned potential PET-MAD, 2 runs: 453 to 1,191 s each on 16 vCPUs (AMD EPYC, Intel Xeon).", "r²SCAN relaxation of the bulk, in our DFT code (1 atoms): 12 s on 16 vCPUs (AMD EPYC).", "r²SCAN relaxation of one form of the boundary, with single points of it and of the perfect crystal, in our DFT code, 3 runs (115 to 120 atoms): 953 to 1,008 s each on 16 vCPUs (AMD EPYC).", "r²SCAN relaxation of one form of the boundary, with single points of it and of the perfect crystal, in our DFT code (232 atoms): 1,141 s on 32 vCPUs (AMD EPYC).", "r²SCAN single points of the bicrystal and the perfect crystal, in our DFT code, 3 runs (115 to 232 atoms): 3,223 to 5,064 s each on 32 vCPUs (AMD EPYC, Intel Xeon).", "search for the weakest cut, on the learned potential PET-MAD (115 atoms): 107 s on 16 vCPUs (AMD EPYC).", "r²SCAN relaxation and single point of the cleaved cell, in our DFT code, 2 runs (115 atoms): 1,836 to 3,797 s each on 32 vCPUs (AMD EPYC, Intel Xeon).", "PBEsol relaxation of the bulk, in our DFT code (1 atoms): 13 s on 16 vCPUs (AMD EPYC).", "PBEsol single points of the bicrystal and the perfect crystal, in our DFT code, in which at least one calculation stopped for want of memory: 1,322 s on 16 vCPUs (Intel Xeon).", "PBEsol single points of the bicrystal and the perfect crystal, in our DFT code (115 atoms): 2,192 s on 32 vCPUs (Intel Xeon).", "PBEsol single point of the cleaved cell, in our DFT code (115 atoms): 621 s on 32 vCPUs (AMD EPYC).", "RPBE relaxation of the bulk, in our DFT code (1 atoms): 13 s on 16 vCPUs (AMD EPYC).", "RPBE single points of the bicrystal and the perfect crystal, in our DFT code, in which at least one calculation stopped for want of memory: 616 s on 16 vCPUs (Intel Xeon).", "RPBE single points of the bicrystal and the perfect crystal, in our DFT code (115 atoms): 1,992 s on 32 vCPUs (AMD EPYC).", "RPBE single point of the cleaved cell, in our DFT code (115 atoms): 572 s on 32 vCPUs (Intel Xeon).", "r²SCAN single points of the bicrystal and the perfect crystal, in our DFT code, in which at least one calculation stopped for want of memory: 2,889 s on 32 vCPUs (AMD EPYC)."]}